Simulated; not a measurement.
{"formula": "Tl2GeTe3", "space_group": "Pnma", "property": "orbital make-up of the electronic states", "method": {"name": "r²SCAN+rVV10, with Löwdin's projections of the states", "program": "our DFT code", "known_error": "In our tests on 61 crystals, our DFT code and VASP agreed within 0.05 eV on a centre and 1 point on a share nine times in ten, but another choice of orbitals often changes a share by 10 to 60% of itself, and typically moves a centre by 0.1 eV, or by 0.3 for an early metal's d and 0.7 for a metal's p."}, "notes": ["Our DFT code projects the states on free atoms' orbitals, made orthogonal by Löwdin's method, and our own script averages over energy, so counts and shares are approximate.", "A shell's centre is the mean energy of the middle 80% of its filled states, over all its element's atoms, and its marks are the means around their 10% and 90% points. Its count includes its share of the bonds, so a formally empty shell has one too.", "Energies are from the valence-band top, and states are counted down to −17 eV. A shell may have gaps between its marks, so its centre is a mean and needn't be a level. Weight in a distant band can pull a mark far out, and the centre too.", "The shares of the highest filled and the lowest empty state are means over any states that are degenerate with them. Those within 0.3 eV can differ, since a flatter band nearby can outweigh that state.", "The rest of the states lies in shells that aren't named, such as most elements' outer s, or in no orbital, as between the atoms.", "These states are calculated without spin–orbit coupling, which would split Te 5p and Tl 6p.", "The remaining notes are on the crystal's structure and ground state.", "Without spin–orbit coupling, a narrow gap in r²SCAN+rVV10 of a compound of Sb, Te, Hg or Tl can be too wide as well as too narrow.", "With spin–orbit coupling a gap in r²SCAN+rVV10 is usually too narrow, so it needn't be nearer the real one than the gap without."], "caution": "The crystal's structure or ground state is in some doubt; see the notes after the results.", "structure": {"cell": {"a": 8.357, "b": 21.627, "c": 8.59}, "sites": [["Tl", "8d", 0.1712, 0.1682, 0.0212], ["Tl", "8d", 0.2208, 0.008, 0.9539], ["Ge", "8d", 0.1676, 0.1675, 0.5114], ["Te", "4c", -0.0032, 0.25, 0.6712], ["Te", "4c", 0.3272, 0.25, 0.3413], ["Te", "8d", 0.0102, 0.09, 0.3353], ["Te", "8d", 0.1318, 0.609, 0.1878]], "relaxed_in": "r²SCAN+rVV10", "starting_structure": "a calculated one from the Materials Project"}, "values": {"filled_shells": {"Tl 6s": {"electrons_per_atom": 1.9, "centre_eV": -4.99, "lower_mark_eV": -6.7, "upper_mark_eV": -1.2}, "Tl 6p": {"electrons_per_atom": 1.2, "centre_eV": null, "lower_mark_eV": null, "upper_mark_eV": -1.1}, "Ge 4s": {"electrons_per_atom": 1.5, "centre_eV": -9.2, "lower_mark_eV": -13.0, "upper_mark_eV": -5.6}, "Ge 4p": {"electrons_per_atom": 2.4, "centre_eV": null, "lower_mark_eV": null, "upper_mark_eV": -1.9}, "Te 5s": {"electrons_per_atom": 1.8, "centre_eV": -10.89, "lower_mark_eV": -12.5, "upper_mark_eV": -6.3}, "Te 5p": {"electrons_per_atom": 4.2, "centre_eV": -2.38, "lower_mark_eV": -5.8, "upper_mark_eV": -0.7}}, "shares_within_0.3_eV_of_the_valence_band_top_percent": {"Te 5p": 70, "Tl 6s": 17, "Tl 6p": 6, "Ge 4p": 3, "Ge 4s": 2, "Te 5s": 1, "the rest": 2}, "shares_within_0.3_eV_of_the_conduction_band_bottom_percent": {"Te 5p": 50, "Tl 6p": 21, "Ge 4s": 19, "Te 5s": 3, "Ge 4p": 2, "Tl 6s": 2, "the rest": 3}, "shares_of_the_highest_filled_state_percent": {"Te 5p": 65, "Tl 6s": 20, "Tl 6p": 6, "Ge 4p": 6, "Ge 4s": 1, "the rest": 2}, "shares_of_the_lowest_empty_state_percent": {"Te 5p": 46, "Tl 6p": 27, "Ge 4s": 16, "Te 5s": 5, "Tl 6s": 3, "Ge 4p": 1, "the rest": 2}}, "ground_state": {"method": "r²SCAN+rVV10", "program": "our DFT code", "energy_above_hull_meV_per_atom": 0, "magnetic_order": "none"}, "notes_on_the_results": {"notes": ["Part of Tl 6p lies far down, among the s bands, which pull its lower mark down to −11.5 eV, and can pull its centre too, which comes out at −4.01 eV, so neither is given as a value.", "Part of Ge 4p lies far down, among the s bands, which pull its lower mark down to −11.3 eV, and can pull its centre too, which comes out at −4.59 eV, so neither is given as a value.", "The remaining notes are on the crystal's structure and ground state.", "Learned potentials relaxed some other structures of this formula and put them higher, and DFT didn't calculate them, so one may still be lower.", "The ground state's band edges weren't searched for again with spin–orbit coupling, so its gap with that may be too wide."]}, "run_times": {"this_property": ["Our DFT code, r²SCAN+rVV10 single point with density of states (48 atoms, 48 k-points, 147-point k-mesh for the density of states): 8.5 min on 16 vCPUs (Intel Xeon)."]}}